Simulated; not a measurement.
{"formula": "Y2Al2Sn", "space_group": "P4/mbm", "property": "plasma frequency and Fermi velocity", "method": {"name": "r²SCAN", "program": "The DFT code and BoltzTraP2 26.3.1", "known_error": "In our tests on 28 metals, its plasma frequencies missed the measured ones by 13% in the median and were mostly too high, most of all in the magnets Fe and FeSn, at 1.7 and 2.6 times the measured."}, "notes": ["BoltzTraP2 interpolated the bands from 225 irreducible k-points. The sums over the Fermi surface are at 300 K, without spin–orbit coupling. The plasma frequency is Drude's, unscreened. All electrons are taken to have one mean free path λ, which isn't calculated. Correlations that make electrons heavier are left out."], "values": {"plasma_frequency_eV": 3.12, "rms_fermi_velocity_1e5_m_per_s": 5.26, "resistivity_times_mean_free_path_1e-16_ohm_m2": 28.4, "lowest_plasma_frequency_eV": 2.63, "highest_plasma_frequency_eV": 3.34, "resistivity_times_mean_free_path_along_best_axis_1e-16_ohm_m2": 26.4, "resistivity_times_mean_free_path_along_worst_axis_1e-16_ohm_m2": 33.3}, "structure": {"cell": {"a": 7.249, "c": 4.507}, "sites": [["Y", "4g", 0.1716, 0.6716, 0], ["Al", "4h", 0.3754, 0.8754, 0.5], ["Sn", "2b", 0, 0, 0.5]], "relaxed_in": "r²SCAN", "starting_structure": "a calculated one from the Alexandria database"}, "ground_state": {"method": "r²SCAN", "program": "dft", "energy_above_hull_meV_per_atom": 114, "magnetic_order": "none"}, "notes_on_the_results": {"notes": ["The plasma frequency is 3.34 eV in the ab plane and 2.63 along c, with a root mean square of 3.12. On their own k-mesh, these sums have 0.32 states per eV and atom at the Fermi level.", "The resistivity times λ is 26.4 × 10⁻¹⁶ Ω m² in the ab plane and 33.3 along c, with a harmonic mean of 28.4."]}, "run_times": {"this_property": ["r²SCAN single point with band energies (10 atoms, 180 k-points, bands at 42 k-points): 18 s on 4 vCPUs (Intel Xeon).", "r²SCAN single point with band energies, 4 runs (10 atoms, 180 k-points): from 8 s (bands at 100 k-points) to 19 s (bands at 320 k-points) on 16 vCPUs (Intel Xeon), summing to 53 s.", "BoltzTraP2, band interpolation and Boltzmann transport, 3 runs (10 atoms): from 4 s (6 bands, 100 irreducible k-points) to 8 s (6 bands, 225 irreducible k-points) on 4 vCPUs (AMD EPYC), summing to 17 s.", "Together these used 16 vCPU-minutes."]}}